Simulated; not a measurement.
{"material": "amorphous SiO₂/largely crystalline HfO₂ with an oxide layer of 50% Ca and 50% Sm", "family": "dipole layers between amorphous silica and largely crystalline hafnia", "design": {"dopant": "Sm", "codopant": "Ca", "share": 50}, "added_cations_1e14_per_cm2": {"Ca": 3.63, "Sm": 3.63}, "method": "Learned potentials made this structure. NEP89 quenched the two films, and PET-MAD relaxed them, and then, with every mass set to 25 u, melted the middle of the stack at 5000 K, held it at 3200 K for 4.5 ps, cooled it to 1400 K in 9 ps and then to 100 K, and relaxed it. r²SCAN in our DFT code at 500 eV (PAW, Γ point, dipole correction) then relaxed it for up to 12 steps, towards 0.12 eV/Å. Atoms tagged 0 stayed where the potentials put them, and those tagged 2 moved as one body. The undoped stacks' and crystalline oxides' values were calculated beforehand in our DFT code, with the same PAW files. A threshold shift is the vacuum step of a blank, which is the same stack with a layer of HfO₂, less this stack's. The learned potential is poor for open 4f shells, so it melted Y in place of Sm, and only the DFT relaxation tells the two apart. There Sm is trivalent, with its 4f electrons held in the core, so their levels are left out of the gap.", "check_against_measurements": "This method missed its check: for six elements, differences between mean shifts were 0.32 V off, where 0.25 was allowed and predicting no change gives 0.44. That supports a large change's direction, and not its size. The other quantities are unchecked. No measured shift was compared for Ca. No measured shift was compared for Sm.", "limits": "There is no silicon channel, gate metal or fixed charge, and the layer was put at the interface by hand. The potentials have no explicit long-range electrostatics. PET-MAD's energies favour large dipoles more than r²SCAN's do, so it probably exaggerates differences between layers. The slab's free faces can set its gap. The melt's height is fixed by an assumed volume for each oxide, which the added thickness mostly repeats.", "note": "This is one small glass. Its step scatters from glass to glass by 0.6 to 1.2 V, depending on the layer, so only the mean of many is a prediction. A state's shares are as our DFT code divides it among the atoms, and another division would give other shares.", "caution": "Some of these results are doubtful; see the notes after them.", "zero_of_the_shifts": "The blank only adds HfO₂ to HfO₂, which should shift nothing, yet its vacuum step lies 0.26 ± 0.05 V from that of the stack with no layer, for an unknown cause. So the zero of these shifts is unsure by about that much, and those from the blank were mostly more negative than the measured ones.", "threshold_shift_of_all_cells_V": {"mean": -0.645, "standard_error": 0.078, "cells": 128, "mean_from_the_stack_with_no_layer": -0.38}, "r2SCAN": {"vacuum_step_hafnia_less_silica_eV": -2.256, "slab_gap_eV": 3.342, "highest_filled_state_shares": {"O": 0.94, "Si": 0.04, "Hf": 0.01, "Sm": 0.01, "Ca": 0.01}, "lowest_empty_state_shares": {"O": 0.39, "Si": 0.0, "Hf": 0.61, "Sm": 0.0, "Ca": 0.0}, "threshold_shift_V": 0.664, "largest_force_left_eV_per_angstrom": 0.112, "dopants": {"Ca": {"effective_coordination_number": 4.53, "oxygen_bond_angstrom": 2.31, "share_of_its_oxygens_on_Si": 0.83, "share_of_its_oxygens_on_Hf": 0.22}, "Sm": {"effective_coordination_number": 5.61, "oxygen_bond_angstrom": 2.322, "share_of_its_oxygens_on_Si": 0.45, "share_of_its_oxygens_on_Hf": 0.64}}, "Si_O_Si_bridges": 40, "oxygens_on_one_Si": 16, "O_O_bonds": 0}, "structure_from_the_learned_potentials": {"cell_angstrom": [10.5, 10.5, 28.0], "elements": "O O O Si O Si O Si O O O Si Si O Si O Si O O Si O O O Si Si O O O Si Si O Si O Si O Si O Si O Si O O Si O Si O O O O Si O O O O O O O O O O Si O Si O Si O O O O O Si O O O O O Hf O Hf Hf Hf Hf O O O O Hf O O Hf O O Hf O O Hf O O Hf O O O Hf O O O O Hf O Hf Hf O O O Hf O Hf O Hf O Hf O O Hf O O O O O O O O O O Hf Hf O Hf O Hf O O Hf O Sm Ca O O O Ca Ca Sm Ca O Sm O Sm O O O O O", "tags": "000101100101110000010110110111000110101010011011010010101100001101010001111121112211212122222212221121112121221222111212111222212112112122122112111111111111111111", "positions_angstrom": [[5.747, 2.725, 7.344], [1.735, 3.892, 5.376], [0.318, 4.396, 7.522], [6.146, 3.19, 8.879], [6.294, 5.914, 7.204], [3.726, 4.263, 10.402], [2.463, 4.096, 9.352], [0.259, 4.372, 5.895], [9.318, 0.576, 5.114], [1.376, 4.973, 13.132], [5.131, 6.697, 5.109], [0.908, 8.75, 11.592], [0.997, 4.716, 8.986], [2.062, 9.744, 12.125], [8.843, 1.992, 5.774], [10.344, 5.91, 5.492], [7.461, 5.685, 8.306], [9.013, 8.357, 5.754], [1.593, 8.544, 7.478], [8.734, 8.001, 12.314], [6.5, 4.325, 5.154], [5.669, 8.934, 9.52], [10.017, 9.092, 12.404], [5.953, 2.95, 5.755], [1.564, 7.932, 8.994], [8.143, 7.777, 13.83], [3.918, 0.04, 8.341], [0.04, 3.94, 10.089], [2.378, 6.166, 12.476], [4.284, 8.915, 8.694], [9.634, 3.344, 5.284], [9.035, 6.769, 5.956], [1.346, 0.962, 8.146], [5.409, 0.938, 14.291], [3.657, 4.24, 14.095], [6.416, 5.857, 5.575], [0.608, 8.809, 9.971], [2.049, 9.017, 5.996], [6.358, 1.982, 9.875], [10.226, 0.905, 8.177], [7.088, 6.648, 9.578], [4.352, 7.884, 7.447], [3.193, 3.701, 6.104], [1.173, 6.353, 9.017], [6.479, 7.844, 10.527], [0.735, 9.336, 5.138], [3.064, 8.306, 9.582], [5.528, 7.44, 11.718], [9.304, 1.963, 7.343], [2.069, 4.018, 14.313], [8.743, 6.346, 7.529], [9.842, 10.011, 7.45], [3.331, 5.57, 11.301], [4.4, 3.028, 5.191], [9.178, 6.657, 11.643], [3.531, 5.275, 6.585], [5.032, 4.304, 9.412], [6.408, 1.423, 13.093], [7.236, 1.981, 5.439], [2.794, 10.474, 6.103], [9.833, 9.723, 5.85], [7.792, 6.409, 5.001], [10.496, 2.375, 10.781], [1.412, 1.879, 11.292], [3.943, 6.858, 6.211], [9.828, 1.228, 9.717], [7.516, 4.09, 8.624], [1.366, 7.216, 11.821], [2.828, 7.73, 5.398], [3.059, 2.506, 7.226], [2.815, 0.906, 7.456], [9.314, 2.496, 11.864], [1.983, 0.187, 18.967], [3.662, 2.504, 17.274], [3.683, 7.703, 17.148], [1.912, 4.791, 15.792], [0.339, 5.471, 22.569], [7.255, 4.992, 13.345], [8.858, 3.986, 17.445], [0.287, 1.372, 18.759], [2.09, 8.136, 21.464], [7.337, 5.472, 22.569], [9.15, 0.209, 19.087], [2.428, 9.691, 15.509], [7.339, 6.724, 20.985], [4.204, 10.131, 17.807], [9.088, 8.135, 21.467], [5.577, 2.275, 19.178], [7.336, 4.0, 21.181], [5.585, 2.884, 21.471], [0.337, 9.25, 21.181], [9.086, 4.324, 22.996], [7.339, 0.22, 22.575], [7.336, 1.474, 20.993], [7.454, 2.484, 17.159], [0.338, 0.219, 22.575], [5.592, 9.572, 22.996], [2.088, 4.322, 22.999], [2.155, 3.865, 17.589], [2.094, 2.672, 19.341], [7.34, 9.253, 21.178], [5.576, 7.501, 19.216], [7.427, 6.584, 18.807], [0.259, 3.052, 17.435], [5.583, 1.516, 22.947], [5.737, 10.073, 15.115], [2.086, 6.764, 22.937], [0.349, 6.801, 18.898], [5.588, 6.767, 22.939], [3.836, 5.472, 22.567], [3.717, 1.259, 18.87], [3.834, 3.999, 21.179], [9.086, 9.571, 22.999], [9.089, 1.514, 22.947], [2.062, 9.337, 17.36], [9.06, 7.932, 19.326], [5.606, 8.953, 16.78], [2.085, 1.512, 22.95], [7.318, 6.23, 14.877], [5.585, 4.326, 22.993], [3.713, 6.633, 18.849], [6.897, 4.8, 18.115], [4.114, 4.984, 17.68], [2.086, 2.882, 21.474], [0.337, 6.723, 20.984], [3.838, 6.724, 20.984], [2.09, 9.57, 22.994], [9.328, 5.503, 18.676], [9.09, 6.765, 22.941], [9.006, 2.712, 19.317], [2.154, 7.942, 19.343], [0.338, 1.472, 20.992], [3.182, 6.922, 13.648], [6.973, 10.2, 17.723], [9.086, 2.884, 21.473], [5.579, 3.462, 16.981], [3.835, 1.473, 20.992], [5.59, 8.136, 21.465], [1.864, 5.459, 18.763], [3.84, 0.219, 22.574], [3.842, 9.252, 21.18], [1.504, 2.547, 14.409], [7.453, 1.325, 18.858], [0.338, 3.999, 21.182], [3.927, 6.064, 15.51], [3.408, 1.051, 11.096], [5.587, 7.477, 15.215], [7.381, 7.652, 17.093], [5.379, 2.261, 15.247], [7.746, 0.931, 11.215], [4.663, 8.583, 13.343], [1.844, 0.486, 13.958], [9.413, 4.707, 12.415], [5.809, 4.833, 15.557], [9.074, 9.262, 17.478], [0.319, 0.124, 17.112], [5.576, 3.606, 13.284], [4.116, 3.127, 11.488], [0.47, 7.962, 17.301], [4.003, 0.616, 13.469], [8.716, 5.155, 15.867], [7.677, 8.804, 11.25]]}, "structure_after_r2SCAN": {"cell_angstrom": [10.5, 10.5, 28.0], "elements": "O O O Si O Si O Si O O O Si Si O Si O Si O O Si O O O Si Si O O O Si Si O Si O Si O Si O Si O Si O O Si O Si O O O O Si O O O O O O O O O O Si O Si O Si O O O O O Si O O O O O Hf O Hf Hf Hf Hf O O O O Hf O O Hf O O Hf O O Hf O O Hf O O O Hf O O O O Hf O Hf Hf O O O Hf O Hf O Hf O Hf O O Hf O O O O O O O O O O Hf Hf O Hf O Hf O O Hf O Sm Ca O O O Ca Ca Sm Ca O Sm O Sm O O O O O", "tags": "000101100101110000010110110111000110101010011011010010101100001101010001111121112211212122222212221121112121221222111212111222212112112122122112111111111111111111", "positions_angstrom": [[5.747, 2.725, 7.344], [1.735, 3.892, 5.376], [0.318, 4.396, 7.522], [6.142, 3.209, 8.856], [6.294, 5.914, 7.204], [3.661, 4.189, 10.211], [2.414, 4.027, 9.185], [0.259, 4.372, 5.895], [9.318, 0.576, 5.114], [1.204, 4.777, 12.801], [5.131, 6.697, 5.109], [0.841, 8.628, 11.463], [0.955, 4.685, 8.968], [2.082, 9.516, 11.966], [8.843, 1.992, 5.774], [10.344, 5.91, 5.492], [7.461, 5.685, 8.306], [9.013, 8.357, 5.754], [1.593, 8.544, 7.478], [8.7, 8.038, 12.35], [6.5, 4.325, 5.154], [5.659, 8.941, 9.518], [10.044, 9.091, 12.386], [5.953, 2.95, 5.755], [1.544, 7.896, 8.956], [8.18, 7.878, 13.902], [3.918, 0.04, 8.341], [0.048, 3.865, 10.101], [2.184, 6.003, 12.211], [4.275, 8.907, 8.69], [9.634, 3.344, 5.284], [9.035, 6.769, 5.956], [1.346, 0.962, 8.146], [5.2, 0.781, 13.975], [3.461, 3.982, 13.781], [6.416, 5.857, 5.575], [0.525, 8.784, 9.866], [2.049, 9.017, 5.996], [6.337, 2.032, 9.882], [10.226, 0.905, 8.177], [7.087, 6.653, 9.58], [4.352, 7.884, 7.447], [3.193, 3.701, 6.104], [1.158, 6.318, 8.977], [6.448, 7.837, 10.533], [0.735, 9.336, 5.138], [3.038, 8.291, 9.559], [5.458, 7.452, 11.688], [9.304, 1.963, 7.343], [1.871, 3.851, 14.015], [8.743, 6.346, 7.529], [9.842, 10.011, 7.45], [3.256, 5.477, 11.121], [4.4, 3.028, 5.191], [9.116, 6.683, 11.705], [3.531, 5.275, 6.585], [5.021, 4.334, 9.332], [6.244, 1.19, 12.796], [7.236, 1.981, 5.439], [2.794, 10.474, 6.103], [9.833, 9.723, 5.85], [7.792, 6.409, 5.001], [10.402, 2.306, 10.808], [1.233, 1.69, 11.424], [3.943, 6.858, 6.211], [9.793, 1.181, 9.707], [7.516, 4.09, 8.624], [1.187, 7.058, 11.552], [2.828, 7.73, 5.398], [3.059, 2.506, 7.226], [2.815, 0.906, 7.456], [9.165, 2.439, 11.82], [1.79, -0.058, 18.464], [3.472, 2.275, 16.82], [3.537, 7.483, 16.78], [1.7, 4.698, 15.444], [0.166, 5.184, 22.087], [7.098, 5.019, 12.963], [8.708, 3.743, 16.966], [0.132, 1.118, 18.214], [1.917, 7.848, 20.982], [7.165, 5.184, 22.087], [9.031, -0.063, 18.42], [2.468, 9.36, 15.049], [7.166, 6.437, 20.504], [4.023, 9.903, 17.389], [8.915, 7.848, 20.985], [5.415, 2.023, 18.696], [7.163, 3.713, 20.7], [5.412, 2.597, 20.989], [0.164, 8.963, 20.7], [8.914, 4.036, 22.514], [7.166, -0.068, 22.093], [7.163, 1.186, 20.512], [7.321, 2.222, 16.71], [0.165, -0.069, 22.094], [5.42, 9.285, 22.515], [1.915, 4.034, 22.517], [1.974, 3.633, 17.143], [1.91, 2.418, 18.877], [7.168, 8.965, 20.696], [5.419, 7.251, 18.77], [7.288, 6.333, 18.359], [0.089, 2.818, 16.974], [5.41, 1.229, 22.466], [5.495, 9.908, 14.771], [1.913, 6.477, 22.455], [0.177, 6.585, 18.411], [5.415, 6.479, 22.457], [3.664, 5.184, 22.085], [3.531, 1.034, 18.397], [3.662, 3.711, 20.697], [8.913, 9.283, 22.518], [8.917, 1.227, 22.466], [1.952, 9.082, 16.877], [8.896, 7.69, 18.819], [5.404, 8.722, 16.376], [1.912, 1.224, 22.468], [7.16, 6.142, 14.561], [5.412, 4.038, 22.511], [3.533, 6.371, 18.428], [6.78, 4.526, 17.72], [3.972, 4.716, 17.323], [1.913, 2.594, 20.992], [0.165, 6.436, 20.502], [3.665, 6.437, 20.502], [1.918, 9.282, 22.513], [9.189, 5.259, 18.183], [8.917, 6.477, 22.459], [8.855, 2.422, 18.858], [1.972, 7.698, 18.887], [0.165, 1.184, 20.51], [2.904, 6.783, 13.388], [6.784, 9.914, 17.287], [8.913, 2.596, 20.991], [5.436, 3.238, 16.618], [3.662, 1.185, 20.51], [5.418, 7.848, 20.983], [1.687, 5.226, 18.312], [3.667, -0.069, 22.093], [3.67, 8.964, 20.699], [1.216, 2.445, 14.28], [7.31, 1.045, 18.37], [0.165, 3.711, 20.7], [3.803, 5.849, 15.145], [3.24, 0.905, 10.951], [5.424, 7.342, 14.796], [7.194, 7.326, 16.618], [5.265, 2.095, 14.924], [7.669, 0.807, 11.069], [4.163, 8.587, 13.093], [1.444, 0.342, 13.752], [9.267, 4.657, 12.299], [5.737, 4.646, 15.206], [8.924, 8.995, 16.705], [0.277, -0.06, 16.433], [5.499, 3.442, 12.912], [3.944, 2.971, 11.207], [0.356, 7.718, 16.796], [3.76, 0.602, 13.215], [8.587, 4.922, 15.405], [7.653, 8.8, 11.262]]}, "notes_on_the_results": {"known_limit": "Where our DFT code holds a lanthanide's 4f shell in the core, it uses pslibrary's PAW files with an added f projector. That projector was set by agreement with VASP, so a repeat in VASP isn't wholly independent. "}, "run_times": ["melt and quench of 2 cells with the learned potential PET-MAD, 64 runs (162 atoms): 2,143 to 5,808 s each on 4 vCPUs (AMD EPYC, Intel Xeon).", "r²SCAN relaxation in our DFT code, 128 runs (162 atoms): 126 to 911 s each on 16 vCPUs (AMD EPYC, Intel Xeon).", "HSE06 single point in our DFT code, 4 runs (162 atoms): 661 to 1,191 s each on 16 vCPUs (AMD EPYC, Intel Xeon)."]}